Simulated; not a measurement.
{"formula": "Ca2GeO4", "space_group": "I4/mmm", "property": "point defect", "of": {"defect": "Ni on Ge's site"}, "method": {"name": "HSE06 supercell at one k-point, with the atoms held where r²SCAN left them after a search in PBEsol, and corrected for its size", "program": "VASP 6.6.1, with our DFT code for the band gap and the permittivities, and pydefect 0.10.1 for the correction", "known_error": "Twelve levels of V to Ni in five semiconductors, none an oxide or halide, lay 0.2 eV too near the valence band on average and up to 0.75."}, "notes": ["Charges from 0 to −4 were calculated, in a supercell of 63 atoms whose images lie 9.8 Å apart. There, at one mean-value k-point, away from Γ, VASP relaxed 24 defect structures with PBEsol, and then, with r²SCAN, the best at each charge that the defect held. A relaxation stops, often at its first step in the second functional, once it is predicted to gain under 4 meV more in the first or 8 meV in the second, and that gain is counted. One that runs out of steps may have up to 50 meV left. The size correction (after Kumagai and Oba) uses a static permittivity of 12 to 25 by axis.", "VASP then ran HSE06 on four of the defect's structures and on the perfect cell, with the atoms held. Those are the states that were stable in r²SCAN or might become so, with any other spin that lay lowest in PBEsol but that neither of the two could hold, and the hybrid hasn't tested any other charge. The valence-band top is the perfect cell's highest level, moved by r²SCAN's step from its k-point to the true top, and the gap of 5.1 eV is HSE06's by our DFT code.", "Only the nearest neighbours are listed, so longer bonds may be left out.", "The remaining notes are on the crystal's structure and ground state.", "A real form can lie above another if it is made at high pressure or temperature. DFT can also misrank two forms, as r²SCAN puts rutile above anatase, and hcp Co above bcc.", "The gap in r²SCAN is typically 20 to 30% too narrow, by our tests."], "caution": "Some of these results are doubtful; see the notes after them.", "structure": {"cell": {"a": 3.73, "c": 11.706}, "sites": [["Ca", "4e", 0, 0, 0.3543], ["Ge", "2a", 0, 0, 0], ["O", "4c", 0, 0.5, 0], ["O", "4e", 0, 0, 0.1614]], "relaxed_in": "r²SCAN", "starting_structure": "a calculated one from the Materials Project"}, "values": {"host_band_gap_eV": 5.08, "stable_charges": [0, -1, -2], "further_charges_may_be_stable": true, "transition_levels": [{"charges": "0/-1", "above_valence_band_eV": 1.36, "below_conduction_band_eV": 3.72}, {"charges": "-1/-2", "above_valence_band_eV": 2.17, "below_conduction_band_eV": 2.92}]}, "ground_state": {"method": "r²SCAN", "program": "our DFT code", "energy_above_hull_meV_per_atom": 99, "magnetic_order": "none"}, "notes_on_the_results": {"notes": ["As the Fermi level rises through the gap, the defect's charge goes from 0 to −1, then −2. (0/−1) lies 1.36 eV above the valence-band top and 3.72 eV below the conduction-band bottom. (−1/−2) lies 2.17 eV above the valence-band top and 2.92 eV below the conduction-band bottom. No positive state was found to be stable in the gap.", "Counting from the valence-band top, the study from r²SCAN's energies, in the same gap, has (0/−1) at 1.91 eV; (−1/−2) at 2.63 eV.", "At a charge of −2, with two unpaired electrons and 83% of the atoms' spin on one Ni, it has 6 O at 1.94 to 2.05 Å, where Ge had 6 O at 1.87 Å. At a charge of −1, with one unpaired electron and 74% of the atoms' spin on one Ni, it has 6 O at 1.91 Å, where Ge had 6 O at 1.87 Å. At a charge of 0, it has 6 O at 1.84 to 1.90 Å, where Ge had 6 O at 1.87 Å.", "In HSE06 some of the charge is in a band at a charge of −4, so that state is left out.", "Where Ni has a partly filled d or f shell, its levels are less sure, since its structures and spins come from semilocal functionals, and a hybrid too can misplace such a shell. No run was made at a positive charge, since the search stops where PBEsol shows no level of the defect's own for more holes, so such a state isn't ruled out.", "HSE06 often makes so wide a gap too narrow, by a few tenths of an eV or, in the widest, by over 2 eV, so levels may lie further from one edge or both than is given, and one just inside the true gap may be missed.", "The remaining notes are on the crystal's structure and ground state.", "The crystal lies 99 meV per atom above another structure of this formula, a measured one (COD 2104154) in space group Pnma."]}, "run_times": {"this_property": ["Our DFT code, r²SCAN single point (7 atoms, 100 k-points): 5 s on 4 vCPUs (AMD EPYC).", "Our DFT code, HSE06 single point with band energies (7 atoms, 75 k-points, bands at 3 k-points): 16 s on 16 vCPUs (AMD EPYC).", "Our DFT code, r²SCAN single point with band energies (7 atoms, 243 k-points, bands at 4 k-points): 4 s on 4 vCPUs (AMD EPYC).", "Our DFT code, r²SCAN DFPT Γ-point phonons, permittivity and Born charges with their ground state (7 atoms, 100 k-points, further k-points of its own for the field's response): 20 s on 4 vCPUs (AMD EPYC).", "pydefect, finite-size charge corrections, 28 runs: 2 to 3 s each on 4 vCPUs (AMD EPYC), summing to 74 s.", "Its runs, timed or not, include those on the perfect crystal, and the semilocal search for the defect's structures."]}}